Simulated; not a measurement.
{"material": "amorphous Ga₀.₅Y₀.₅O₁.₂₉N₀.₁₄ on GaN", "family": "amorphous insulators on GaN and silicon carbide", "design": {"channel": "GaN", "host": "Ga", "guest": "Y", "share": 0.5, "nitrogen": 0.1}, "what": "one cell of amorphous Ga₀.₅Y₀.₅O₁.₂₉N₀.₁₄", "formula": "Ga23Y23N6O60", "method": "Quenched from the melt with the learned potential PET-MAD, which also gave the vibrations, and relaxed with its cell in r²SCAN (our DFT code). The gap with vibrations is from one snapshot, so its difference from the gap at rest is noisy. A gap is at Γ. It passes over one filled level for every 20 anions, and up to as many empty ones that are spread over fewer than ten atoms. The optical permittivity is from r²SCAN in VASP.", "check_against_measurements": {"summary": "Barriers for holes were compared with 18 photoemission values from three groups, mostly of simple oxides on GaN. A change of insulator within one group's values was 0.63 eV off, against 1.03 eV for predicting no change, but among the metal oxides alone it was hardly better than predicting no change. Barriers for electrons failed the same check (1.6 eV off, no better than no change), and oxynitrides, the interface's own dipole and the other properties are unchecked.", "properties": {"barrier for holes": {"bar": "missed, with an error in a change of 0.63 eV, where 0.5 was allowed and predicting no change gives 1.03", "least_change_taken_as_resolved": "0.65 eV"}}, "failed": {"barrier for electrons": "an error in a change of 1.63 eV, against a bar of 0.50 and 1.60 for predicting no change"}}, "known_limit": "Against 12 measured cases on GaN and SiC, ten of this method's conduction edges were within about 0.8 eV, as often high as low. MgO's was about 3 eV too low, and that of an oxide of Al and Ti 1.5 eV too high. So a change in the barrier for electrons between insulators was no better than predicting none.", "caveats": ["By our own rule, a cell is partly crystallised if its cations' strongest Bragg peak is over half a perfect crystal's. Glassy ones have 0.15 to 0.4 of it, and some lie between.", "The hybrid's gaps of these glasses can miss those of real films by about 2 eV either way. Silica's is 9.9 eV against a measured 8.9 (Afanas'ev and Stesmans, 2000), and MgO's barriers on GaN are 2.3 eV for holes and 0.1 for electrons, against a measured 1.2 and 2.8 (Supardan and colleagues, 2019)."], "quench_ps": 14.4, "partly_crystallised": false, "density_g_cm3": 5.038, "optical_permittivity_zz": 3.767, "gap_ev": {"r2scan": 3.393, "hse06": 4.39, "dielectric_dependent_pbe0": 5.262, "dielectric_dependent_pbe0_with_vibrations": 5.056}, "cations": {"Ga": {"anions_around": 4.217, "median_bond_angstrom": 1.888}, "Y": {"anions_around": 6.391, "median_bond_angstrom": 2.304}}, "largest_force_left_ev_angstrom": 0.049, "structure_from_learned_potential": {"lattice_angstrom": [[11.572, 0.0, 0.0], [0.0, 11.572, 0.0], [0.0, 0.0, 11.572]], "sites_fractional": [["Y", 0.0909, 0.1239, 0.2393], ["Ga", 0.2851, 0.45, 0.5683], ["O", 0.9299, 0.3925, 0.768], ["Y", 0.5393, 0.2935, 0.4183], ["N", 0.4877, 0.2664, 0.1463], ["O", 0.7621, 0.5107, 0.6355], ["Y", 0.4126, 0.9755, 0.0584], ["Y", 0.9063, 0.0153, 0.0508], ["Y", 0.3506, 0.7234, 0.5512], ["O", 0.5043, 0.7269, 0.6749], ["Ga", 0.5492, 0.8992, 0.3528], ["O", 0.2273, 0.2627, 0.2773], ["O", 0.5515, 0.7465, 0.2874], ["O", 0.9404, 0.7867, 0.4031], ["O", 0.2646, 0.0352, 0.6756], ["O", 0.5906, 0.5044, 0.0774], ["O", 0.1564, 0.5144, 0.0086], ["O", 0.2703, 0.3224, 0.0462], ["O", 0.4951, 0.5996, 0.4924], ["Y", 0.0032, 0.6322, 0.0274], ["O", 0.6769, 0.211, 0.3175], ["O", 0.7145, 0.3759, 0.8731], ["O", 0.3036, 0.9128, 0.8855], ["Y", 0.8793, 0.2905, 0.9393], ["O", 0.708, 0.7038, 0.1034], ["Y", 0.3005, 0.0031, 0.5025], ["N", 0.1197, 0.4758, 0.258], ["O", 0.0739, 0.953, 0.1382], ["O", 0.36, 0.139, 0.9015], ["Y", 0.8072, 0.5394, 0.8208], ["O", 0.8957, 0.1054, 0.2352], ["Ga", 0.2693, 0.6078, 0.0887], ["Y", 0.6182, 0.8678, 0.6201], ["Ga", 0.7082, 0.8354, 0.0108], ["O", 0.6112, 0.3394, 0.5806], ["Y", 0.1746, 0.1717, 0.9522], ["Ga", 0.4853, 0.4288, 0.1766], ["Ga", 0.8767, 0.8108, 0.7919], ["O", 0.8534, 0.3852, 0.2833], ["Ga", 0.5894, 0.457, 0.9246], ["Ga", 0.2733, 0.4972, 0.3307], ["Y", 0.7899, 0.7961, 0.2757], ["O", 0.3599, 0.3908, 0.4234], ["O", 0.0008, 0.1091, 0.9071], ["O", 0.3358, 0.8124, 0.1092], ["O", 0.5867, 0.4578, 0.3021], ["Ga", 0.7911, 0.0164, 0.5017], ["O", 0.5194, 0.9738, 0.7555], ["O", 0.3795, 0.4815, 0.6901], ["Y", 0.0675, 0.6683, 0.3219], ["Ga", 0.333, 0.2272, 0.1686], ["O", 0.5573, 0.0961, 0.9928], ["O", 0.9816, 0.5259, 0.4631], ["O", 0.8759, 0.4818, 0.0173], ["Ga", 0.3712, 0.0264, 0.7861], ["Ga", 0.0968, 0.5833, 0.572], ["O", 0.2672, 0.748, 0.7241], ["Ga", 0.0152, 0.1516, 0.4982], ["Ga", 0.8369, 0.2266, 0.3254], ["N", 0.6984, 0.9056, 0.4278], ["Ga", 0.4685, 0.2325, 0.9794], ["O", 0.371, 0.6161, 0.9605], ["O", 0.9192, 0.6555, 0.2013], ["O", 0.1548, 0.1027, 0.4292], ["N", 0.8005, 0.914, 0.8988], ["O", 0.8025, 0.1861, 0.7839], ["Y", 0.2865, 0.4502, 0.8609], ["O", 0.9996, 0.2143, 0.6423], ["Y", 0.7727, 0.5219, 0.1767], ["O", 0.8322, 0.1732, 0.4871], ["Y", 0.8388, 0.6486, 0.5302], ["Ga", 0.2623, 0.2471, 0.434], ["N", 0.2302, 0.5834, 0.4732], ["Y", 0.6566, 0.1074, 0.1645], ["O", 0.5453, 0.8334, 0.9837], ["O", 0.3969, 0.1603, 0.4465], ["O", 0.1515, 0.699, 0.1597], ["Ga", 0.1386, 0.3881, 0.1197], ["O", 0.4634, 0.3657, 0.8952], ["Ga", 0.1782, 0.8439, 0.0889], ["Ga", 0.0766, 0.3453, 0.7034], ["O", 0.752, 0.9302, 0.1395], ["Ga", 0.9991, 0.413, 0.3467], ["N", 0.3691, 0.5443, 0.2037], ["Ga", 0.5813, 0.6064, 0.3659], ["O", 0.7525, 0.0045, 0.6598], ["O", 0.5128, 0.9875, 0.2256], ["O", 0.2647, 0.0885, 0.1223], ["O", 0.6072, 0.5852, 0.8336], ["Y", 0.9387, 0.0588, 0.7365], ["O", 0.1875, 0.8419, 0.4779], ["O", 0.1682, 0.3063, 0.8263], ["Y", 0.4292, 0.7546, 0.8393], ["O", 0.7773, 0.7606, 0.6735], ["O", 0.9604, 0.9941, 0.5342], ["O", 0.7798, 0.1532, 0.0218], ["O", 0.1897, 0.3203, 0.5581], ["Y", 0.7909, 0.3107, 0.6445], ["O", 0.0497, 0.2576, 0.0874], ["O", 0.1172, 0.7825, 0.9537], ["Ga", 0.0358, 0.8487, 0.5256], ["O", 0.0243, 0.8861, 0.7503], ["O", 0.9117, 0.6815, 0.8736], ["Ga", 0.1666, 0.8344, 0.8113], ["O", 0.0099, 0.7091, 0.6073], ["O", 0.7403, 0.6293, 0.365], ["O", 0.1433, 0.4946, 0.6932], ["Y", 0.5084, 0.6908, 0.1111], ["O", 0.0056, 0.2563, 0.376], ["Y", 0.6773, 0.0626, 0.8459], ["Y", 0.562, 0.5222, 0.6519], ["O", 0.451, 0.8809, 0.4823]]}, "structure_after_r2scan": {"lattice_angstrom": [[11.416, 0.17, -0.017], [0.17, 11.759, -0.17], [-0.017, -0.17, 11.527]], "sites_fractional": [["Y", 0.0926, 0.1266, 0.2354], ["Ga", 0.2888, 0.4522, 0.5691], ["O", 0.9308, 0.3899, 0.7701], ["Y", 0.5394, 0.2927, 0.4199], ["N", 0.489, 0.2665, 0.1461], ["O", 0.7646, 0.5127, 0.6375], ["Y", 0.412, 0.9742, 0.0556], ["Y", 0.9088, 0.0124, 0.0486], ["Y", 0.3483, 0.7272, 0.5498], ["O", 0.5068, 0.732, 0.6723], ["Ga", 0.5454, 0.9021, 0.3523], ["O", 0.2268, 0.2608, 0.2808], ["O", 0.55, 0.7471, 0.2894], ["O", 0.939, 0.7863, 0.4037], ["O", 0.2556, 0.0305, 0.6805], ["O", 0.5919, 0.5029, 0.077], ["O", 0.1527, 0.5134, 0.0073], ["O", 0.268, 0.3238, 0.0479], ["O", 0.4916, 0.5995, 0.4907], ["Y", 0.0014, 0.6369, 0.0254], ["O", 0.6778, 0.2135, 0.3162], ["O", 0.7141, 0.3775, 0.8669], ["O", 0.3078, 0.9095, 0.8833], ["Y", 0.8791, 0.2875, 0.9406], ["O", 0.7067, 0.7049, 0.1022], ["Y", 0.2978, 0.0052, 0.5054], ["N", 0.1194, 0.4746, 0.2591], ["O", 0.0757, 0.9533, 0.1435], ["O", 0.3606, 0.1384, 0.8994], ["Y", 0.8077, 0.5372, 0.8251], ["O", 0.8966, 0.1104, 0.2298], ["Ga", 0.2679, 0.5975, 0.0918], ["Y", 0.6166, 0.8725, 0.6191], ["Ga", 0.7068, 0.8349, 0.0106], ["O", 0.613, 0.3445, 0.5799], ["Y", 0.1753, 0.1756, 0.9485], ["Ga", 0.4903, 0.4273, 0.1771], ["Ga", 0.877, 0.8104, 0.79], ["O", 0.8537, 0.3869, 0.2781], ["Ga", 0.5842, 0.4556, 0.9221], ["Ga", 0.2745, 0.4951, 0.3323], ["Y", 0.7866, 0.7957, 0.2765], ["O", 0.3611, 0.3881, 0.4233], ["O", 0.0042, 0.1054, 0.9077], ["O", 0.3384, 0.8184, 0.115], ["O", 0.59, 0.4574, 0.3038], ["Ga", 0.7914, 0.0168, 0.5017], ["O", 0.5231, 0.9853, 0.7503], ["O", 0.3832, 0.4821, 0.6931], ["Y", 0.0672, 0.6654, 0.3231], ["Ga", 0.3325, 0.2309, 0.1678], ["O", 0.5576, 0.0902, 0.9943], ["O", 0.9821, 0.5252, 0.4652], ["O", 0.8774, 0.4854, 0.0144], ["Ga", 0.3704, 0.0224, 0.7864], ["Ga", 0.0973, 0.5833, 0.5757], ["O", 0.2659, 0.7401, 0.7259], ["Ga", 0.0107, 0.1505, 0.4951], ["Ga", 0.8375, 0.2319, 0.3236], ["N", 0.6961, 0.9114, 0.4262], ["Ga", 0.4697, 0.2288, 0.9796], ["O", 0.3684, 0.6117, 0.9646], ["O", 0.9193, 0.6561, 0.2005], ["O", 0.1541, 0.1043, 0.4259], ["N", 0.7988, 0.9111, 0.9004], ["O", 0.8062, 0.1852, 0.7837], ["Y", 0.2856, 0.4476, 0.8587], ["O", 0.0037, 0.2134, 0.6416], ["Y", 0.7744, 0.5248, 0.1753], ["O", 0.8324, 0.1711, 0.4863], ["Y", 0.837, 0.6467, 0.5312], ["Ga", 0.2635, 0.2461, 0.4359], ["N", 0.2305, 0.582, 0.476], ["Y", 0.658, 0.1045, 0.1652], ["O", 0.5425, 0.8282, 0.9819], ["O", 0.399, 0.1585, 0.4542], ["O", 0.1532, 0.698, 0.1612], ["Ga", 0.1315, 0.3913, 0.116], ["O", 0.4627, 0.3598, 0.8974], ["Ga", 0.1793, 0.8404, 0.0945], ["Ga", 0.0795, 0.3455, 0.6999], ["O", 0.7558, 0.929, 0.1397], ["Ga", 0.9998, 0.4129, 0.347], ["N", 0.3702, 0.5427, 0.2076], ["Ga", 0.5793, 0.6066, 0.3647], ["O", 0.757, 0.0038, 0.66], ["O", 0.5127, 0.9878, 0.2247], ["O", 0.2641, 0.0947, 0.117], ["O", 0.5953, 0.5841, 0.8358], ["Y", 0.9458, 0.0598, 0.7324], ["O", 0.1899, 0.8429, 0.4814], ["O", 0.1709, 0.3064, 0.8241], ["Y", 0.4309, 0.7405, 0.8393], ["O", 0.775, 0.7645, 0.6705], ["O", 0.9633, 0.9937, 0.5323], ["O", 0.7787, 0.1517, 0.0186], ["O", 0.1928, 0.3247, 0.5602], ["Y", 0.7916, 0.3111, 0.6499], ["O", 0.0441, 0.2637, 0.0829], ["O", 0.1158, 0.7846, 0.9559], ["Ga", 0.0354, 0.8471, 0.5265], ["O", 0.0234, 0.8846, 0.751], ["O", 0.9105, 0.6809, 0.869], ["Ga", 0.1675, 0.833, 0.8145], ["O", 0.0093, 0.7112, 0.6051], ["O", 0.7399, 0.6311, 0.3645], ["O", 0.1406, 0.4955, 0.6971], ["Y", 0.5053, 0.6925, 0.1119], ["O", 0.0021, 0.2596, 0.3786], ["Y", 0.6814, 0.0639, 0.8455], ["Y", 0.5643, 0.5257, 0.6481], ["O", 0.4492, 0.8829, 0.4829]]}, "run_times": ["r²SCAN and HSE06 on the channel's crystal in our DFT code (4 atoms): 11 s on 16 vCPUs (Intel Xeon).", "melt, quench and vibrations of the glass with PET-MAD, 6 runs (112 atoms): 2,056 to 2,208 s each on 4 vCPUs (AMD EPYC).", "r²SCAN relaxation of the glass in our DFT code, 6 runs (112 atoms): 217 to 766 s each on 16 vCPUs (Intel Xeon).", "levels of the glass in our DFT code, once with HSE06 and twice with dielectric-dependent PBE0, 6 runs (112 atoms): 439 to 732 s each on 16 vCPUs (Intel Xeon).", "melt and quench of the insulator on the channel with PET-MAD, 10 runs (293 atoms): 1,426 to 2,333 s each on 16 vCPUs (AMD EPYC).", "r²SCAN relaxation of the stack in our DFT code, 10 runs (383 atoms): 389 to 829 s each on 16 vCPUs (Intel Xeon)."]}